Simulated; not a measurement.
{"formula": "CuCrP2S6", "space_group": "P2_1/c", "property": "band gap and magnetic moments under pressure", "method": {"name": "r²SCAN+rVV10, from cells of slightly less and more volume with the shape and atoms relaxed, at 0 K", "program": "dft", "known_error": "In our tests of r²SCAN on nine mostly stiff crystals without moments, the gap's dE/d ln V was on average 1.0 eV from the measured one and its dE/dP 7 meV per GPa, though a soft crystal's error per GPa can be many times that, and those tests say nothing of a magnet's slopes."}, "notes": ["Its molecules, chains or layers are only weakly bound to one another, so the modulus, and any slope per GPa, is rough.", "The remaining notes are on the crystal's structure and ground state.", "A measured crystal that otherwise matches it is reported with a distortion to a lower symmetry, which the calculated one lacks.", "Without a U, the gap in r²SCAN+rVV10 of a compound with moments on an open d shell can be several times too narrow.", "r²SCAN+rVV10 can choose the wrong magnetic order, or give one to a crystal that really has none."], "caution": "Some of these results are doubtful; see the notes after them.", "structure": {"cell": {"a": 5.936, "b": 10.295, "c": 13.448, "beta": 106.64}, "sites": [["Cu", "4e", 0.1789, 0.2482, 0.1393], ["Cr", "4e", 0.2514, 0.5851, 0.7492], ["P", "4e", 0.2057, 0.5858, 0.1677], ["P", "4e", 0.3115, 0.5786, 0.3359], ["S", "4e", 0.0034, 0.5604, 0.3777], ["S", "4e", 0.0225, 0.5711, 0.8745], ["S", "4e", 0.0228, 0.7477, 0.6298], ["S", "4e", 0.4667, 0.7418, 0.8802], ["S", "4e", 0.4856, 0.5807, 0.6267], ["S", "4e", 0.4903, 0.0719, 0.3695]], "relaxed_in": "r²SCAN+rVV10", "starting_structure": "a measured one from the Crystallography Open Database"}, "values": {"gap_slope_with_pressure_meV_per_GPa": 34.0, "gap_slope_with_log_volume_eV": -1.01, "least_direct_gap_slope_with_log_volume_eV": -0.88, "log_moment_slope_with_log_volume": 0.17, "hydrostatic_bulk_modulus_GPa": 29.8}, "ground_state": {"method": "r²SCAN+rVV10", "program": "dft", "energy_above_hull_meV_per_atom": 0, "band_gap_eV": 1.47, "magnetic_order": "antiferromagnetic", "kind_of_order_is_decided_in_this_method": false}, "notes_on_the_results": {"notes": ["With 2% less and more volume (steps of 0.02 in ln V), and the shape and atoms relaxed, in the same magnetic order, the pressure changes by +0.66 and −0.53 GPa, which is a bulk modulus of 29.8 GPa. Each 1% of volume changes a by 0.13%, b by 0.13% and c by 0.67%, and the angles too.", "The r²SCAN+rVV10 gap changes by +19 meV when squeezed and by −21 meV when stretched, so dE/d ln V is −1.01 eV and dE/dP is 34.0 meV per GPa.", "The least direct gap changes by +16 meV when squeezed and by −19 meV when stretched, so its dE/d ln V is −0.88 eV and its dE/dP is 29.6 meV per GPa.", "The integral of the spin density's size, which is 0.36 μB per atom, changes by −0.35% when squeezed and by +0.32% when stretched, so d ln m/d ln V is 0.17.", "A slope of under 1 eV in the volume is within the method's error, so even its sign is unsure.", "The remaining notes are on the crystal's structure and ground state.", "The crystal's relaxation began in space group Pc with 40 atoms in the primitive cell, and ended within 0.03 Å of the higher symmetry of space group P2_1/c.", "The magnetic order is undecided, since the lowest states are too close to rank with confidence.", "The gap depends on the order: in r²SCAN+rVV10 and on the same k-points, another state, with a net moment of 3.0 μB per formula unit, has a gap that is 0.08 eV narrower."]}, "run_times": {"this_property": ["r²SCAN+rVV10 relaxation in a fixed cell, 7 runs (40 atoms, 48 k-points, spin-polarised): from 88 s (1 step) to 3.6 min (7 steps) on 16 vCPUs (AMD EPYC), summing to 20 min.", "r²SCAN+rVV10 single point with band energies, 3 runs (40 atoms, 48 k-points, spin-polarised): from 98 s (bands at 40 k-points) to 2.1 min (bands at 39 k-points) on 16 vCPUs (AMD EPYC), summing to 5.5 min.", "Together these used 6.7 vCPU-hours."]}}